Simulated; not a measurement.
{"material": "amorphous SiO₂/largely crystalline HfO₂ with an oxide layer of 75% Sr and 25% Lu", "family": "dipole layers between amorphous silica and largely crystalline hafnia", "design": {"dopant": "Sr", "codopant": "Lu", "share": 25}, "added_cations_1e14_per_cm2": {"Lu": 1.81, "Sr": 5.44}, "method": "Learned potentials made this structure. NEP89 quenched the two films, and PET-MAD relaxed them, and then, with every mass set to 25 u, melted the middle of the stack at 5000 K, held it at 3200 K for 4.5 ps, cooled it to 1400 K in 9 ps and then to 100 K, and relaxed it. r²SCAN at 500 eV (PAW, Γ point, dipole correction) then relaxed it for up to 12 steps, towards 0.12 eV/Å. Atoms tagged 0 stayed where the potentials put them, and those tagged 2 moved as one body. The undoped stacks' and crystalline oxides' values were calculated beforehand in the DFT code, with the same PAW files. A threshold shift is the vacuum step of a blank, which is the same stack with a layer of HfO₂, less this stack's.", "check_against_measurements": "This method missed its check: for six elements, differences between mean shifts were 0.32 V off, where 0.25 was allowed and predicting no change gives 0.44. That supports a large change's direction, and not its size. The other quantities are unchecked. No measured shift was compared for Lu. Measured with Sr alone, in other stacks: the most negative of five caps of unknown dose (Kirsch et al., Applied Physics Letters, 2008), whose shifts were 0.25 to 0.6 V in size (Sivasubramani et al., VLSI Symposium 2007).", "limits": "There is no silicon channel, gate metal or fixed charge, and the layer was put at the interface by hand. The potentials have no explicit long-range electrostatics. PET-MAD's energies favour large dipoles more than r²SCAN's do, so it probably exaggerates differences between layers. The slab's free faces can set its gap. The melt's height is fixed by an assumed volume for each oxide, which the added thickness mostly repeats.", "note": "This is one small glass. Its step scatters from glass to glass by 0.6 to 1.2 V, depending on the layer, so only the mean of many is a prediction. A state's shares are as the DFT code divides it among the atoms, and another division would give other shares.", "zero_of_the_shifts": "The blank only adds HfO₂ to HfO₂, which should shift nothing, yet its vacuum step lies 0.26 ± 0.05 V from that of the stack with no layer, for an unknown cause. So the zero of these shifts is unsure by about that much, and those from the blank were mostly more negative than the measured ones.", "threshold_shift_of_all_cells_V": {"mean": -1.041, "standard_error": 0.085, "cells": 128, "mean_from_the_stack_with_no_layer": -0.776}, "r2SCAN": {"vacuum_step_hafnia_less_silica_eV": -1.191, "slab_gap_eV": 4.108, "highest_filled_state_shares": {"O": 0.87, "Si": 0.0, "Hf": 0.01, "Lu": 0.08, "Sr": 0.04}, "lowest_empty_state_shares": {"O": 0.39, "Si": 0.0, "Hf": 0.6, "Lu": 0.0, "Sr": 0.0}, "threshold_shift_V": -0.715, "largest_force_left_eV_per_angstrom": 0.109, "dopants": {"Lu": {"effective_coordination_number": 4.71, "oxygen_bond_angstrom": 2.141, "share_of_its_oxygens_on_Si": 0.6, "share_of_its_oxygens_on_Hf": 0.3}, "Sr": {"effective_coordination_number": 5.21, "oxygen_bond_angstrom": 2.521, "share_of_its_oxygens_on_Si": 0.41, "share_of_its_oxygens_on_Hf": 0.68}}, "Si_O_Si_bridges": 42, "oxygens_on_one_Si": 12, "O_O_bonds": 0}, "structure_from_the_learned_potentials": {"cell_angstrom": [10.5, 10.5, 29.0], "elements": "O O O O O Si O Si O O O O Si O Si O Si O Si O O O O Si O Si Si Si O Si O O O Si O Si Si O Si Si O O Si O O Si O Si O O O O O O O Si Si O O O O Si O O O O O O Si O O Si O Hf O O O O Hf Hf O O Hf O O Hf O O Hf O Hf O O O O O Hf O Hf O O O O O O O Hf O O O Hf Hf Hf O O Hf O Hf Hf O O O Hf Hf Hf O O O O O O Hf Hf Hf O O Hf O O O O O O Hf O O O Lu O O O O O Sr Sr Sr Sr Sr Lu O Sr", "tags": "00010111010101100110000000010110111000000010110111001100010111111011110112222121121122112121222212112222122121122112121222111122211211121111121211111111111111111", "positions_angstrom": [[1.98, 3.914, 7.895], [7.871, 2.614, 8.013], [5.545, 5.747, 6.517], [5.067, 8.022, 10.36], [4.013, 0.08, 5.937], [1.96, 1.807, 11.981], [0.746, 7.56, 10.501], [0.077, 6.162, 10.888], [9.98, 6.447, 5.135], [6.563, 5.228, 9.967], [4.756, 4.007, 8.285], [5.082, 3.32, 10.903], [0.583, 4.335, 8.625], [7.05, 9.613, 9.718], [7.68, 9.492, 16.523], [0.914, 9.46, 8.874], [7.845, 2.907, 6.398], [3.556, 1.469, 11.877], [1.972, 0.091, 9.478], [8.814, 4.104, 5.877], [8.344, 1.584, 5.562], [6.611, 7.559, 8.194], [1.002, 4.284, 5.481], [5.262, 9.753, 6.553], [1.362, 9.98, 6.361], [8.335, 0.04, 6.085], [10.143, 5.045, 5.976], [1.054, 4.455, 13.319], [5.351, 8.254, 5.929], [7.504, 0.122, 10.891], [1.782, 3.451, 12.242], [2.798, 0.661, 8.188], [7.616, 4.944, 12.518], [5.069, 2.038, 11.896], [2.947, 7.408, 11.902], [9.176, 7.733, 5.774], [5.084, 4.227, 6.715], [10.095, 8.07, 7.07], [2.203, 3.553, 6.307], [0.196, 9.522, 7.426], [6.27, 3.27, 6.147], [4.989, 9.603, 8.14], [4.386, 6.86, 11.272], [9.394, 0.018, 7.34], [8.611, 1.092, 10.123], [5.101, 4.507, 9.802], [2.123, 1.965, 6.002], [1.847, 8.471, 11.286], [5.314, 2.38, 13.484], [1.101, 9.002, 12.592], [6.756, 10.362, 6.424], [8.835, 9.25, 5.156], [9.196, 10.103, 16.719], [2.727, 9.541, 10.463], [10.26, 2.956, 8.797], [2.582, 0.539, 6.589], [6.294, 7.138, 6.647], [8.976, 6.161, 10.669], [7.734, 7.048, 5.966], [7.332, 8.3, 17.588], [8.456, 3.568, 10.491], [7.848, 4.987, 10.937], [8.076, 9.826, 12.128], [0.454, 5.812, 12.469], [1.422, 1.264, 10.495], [10.331, 5.324, 7.578], [4.018, 5.628, 10.259], [0.809, 5.023, 10.035], [8.8, 2.494, 9.34], [5.222, 6.44, 12.545], [3.7, 4.014, 5.899], [5.898, 8.681, 9.141], [8.897, 4.729, 19.492], [1.924, 7.311, 22.337], [5.421, 0.628, 23.865], [0.173, 0.942, 22.038], [5.42, 3.435, 23.803], [5.518, 7.765, 20.145], [8.924, 2.061, 22.332], [6.173, 0.983, 14.935], [8.897, 2.195, 20.216], [1.921, 0.629, 23.86], [3.726, 3.783, 19.298], [6.894, 0.383, 16.895], [5.425, 8.688, 23.811], [5.424, 7.312, 22.341], [4.484, 10.228, 15.045], [10.247, 10.377, 19.076], [3.674, 9.977, 23.436], [1.984, 7.432, 20.24], [0.175, 9.979, 23.434], [3.418, 1.943, 18.256], [3.673, 0.943, 22.045], [8.924, 5.876, 23.862], [5.418, 5.875, 23.864], [7.177, 8.72, 21.86], [1.608, 1.03, 18.638], [0.173, 6.195, 22.043], [0.091, 3.669, 19.754], [4.615, 9.852, 18.172], [1.922, 5.875, 23.858], [3.673, 6.196, 22.042], [1.92, 3.436, 23.797], [7.172, 6.196, 22.049], [5.389, 2.254, 20.014], [3.666, 3.465, 21.847], [0.17, 4.724, 23.427], [1.786, 4.619, 19.267], [0.173, 8.716, 21.857], [1.698, 2.221, 20.249], [0.358, 8.584, 19.766], [3.669, 4.725, 23.429], [5.422, 2.061, 22.336], [7.927, 1.768, 14.446], [3.901, 4.514, 17.502], [7.174, 9.978, 23.441], [10.23, 8.213, 14.861], [1.922, 2.06, 22.329], [5.43, 1.264, 18.16], [1.926, 8.686, 23.806], [8.922, 3.437, 23.801], [0.168, 3.466, 21.844], [0.469, 9.034, 16.495], [4.102, 8.686, 16.284], [8.744, 1.178, 18.427], [5.562, 4.816, 19.552], [7.171, 3.47, 21.85], [7.173, 0.946, 22.051], [8.925, 8.688, 23.814], [2.141, 9.848, 19.556], [3.683, 7.444, 17.949], [7.171, 4.726, 23.434], [7.183, 3.714, 19.803], [3.668, 8.508, 19.594], [8.965, 7.797, 20.164], [8.928, 0.629, 23.862], [7.241, 8.66, 19.678], [1.578, 0.203, 16.713], [7.256, 2.584, 18.142], [5.057, 7.244, 15.488], [10.341, 3.882, 14.171], [3.682, 8.719, 21.855], [6.182, 1.003, 11.358], [8.924, 7.315, 22.342], [7.282, 9.389, 14.978], [2.133, 5.221, 14.301], [2.24, 8.149, 15.701], [8.232, 3.83, 14.219], [7.02, 5.118, 15.28], [7.27, 0.068, 19.356], [1.329, 1.177, 13.299], [0.391, 7.733, 17.933], [5.186, 2.076, 16.256], [4.768, 4.876, 14.319], [5.958, 5.936, 17.361], [9.67, 0.011, 13.631], [2.874, 1.562, 15.216], [1.986, 5.876, 17.225], [1.43, 7.386, 13.89], [10.498, 2.363, 18.135], [7.102, 7.319, 13.714]]}, "structure_after_r2SCAN": {"cell_angstrom": [10.5, 10.5, 29.0], "elements": "O O O O O Si O Si O O O O Si O Si O Si O Si O O O O Si O Si Si Si O Si O O O Si O Si Si O Si Si O O Si O O Si O Si O O O O O O O Si Si O O O O Si O O O O O O Si O O Si O Hf O O O O Hf Hf O O Hf O O Hf O O Hf O Hf O O O O O Hf O Hf O O O O O O O Hf O O O Hf Hf Hf O O Hf O Hf Hf O O O Hf Hf Hf O O O O O O Hf Hf Hf O O Hf O O O O O O Hf O O O Lu O O O O O Sr Sr Sr Sr Sr Lu O Sr", "tags": "00010111010101100110000000010110111000000010110111001100010111111011110112222121121122112121222212112222122121122112121222111122211211121111121211111111111111111", "positions_angstrom": [[1.98, 3.914, 7.895], [7.871, 2.614, 8.013], [5.545, 5.747, 6.517], [5.213, 8.06, 10.4], [4.013, 0.08, 5.937], [2.144, 1.812, 11.939], [0.929, 7.47, 10.382], [0.22, 6.13, 10.884], [9.98, 6.447, 5.135], [6.674, 5.249, 9.917], [4.756, 4.007, 8.285], [5.244, 3.297, 10.83], [0.583, 4.335, 8.625], [7.126, 9.664, 9.597], [8.33, 9.577, 16.315], [0.914, 9.46, 8.874], [7.845, 2.907, 6.398], [3.737, 1.453, 11.844], [2.003, 0.071, 9.463], [8.814, 4.104, 5.877], [8.344, 1.584, 5.562], [6.611, 7.559, 8.194], [1.002, 4.284, 5.481], [5.262, 9.753, 6.553], [1.362, 9.98, 6.361], [8.335, 0.04, 6.085], [10.143, 5.045, 5.976], [1.373, 4.492, 13.281], [5.351, 8.254, 5.929], [7.62, 0.076, 10.827], [2.022, 3.456, 12.186], [2.798, 0.661, 8.188], [7.738, 5.012, 12.492], [5.249, 2.042, 11.847], [3.097, 7.429, 11.856], [9.176, 7.733, 5.774], [5.084, 4.227, 6.715], [10.095, 8.07, 7.07], [2.203, 3.553, 6.307], [0.196, 9.522, 7.426], [6.27, 3.27, 6.147], [4.989, 9.603, 8.14], [4.539, 6.863, 11.274], [9.394, 0.018, 7.34], [8.724, 1.074, 10.11], [5.207, 4.515, 9.774], [2.123, 1.965, 6.002], [1.976, 8.425, 11.174], [5.529, 2.415, 13.411], [1.209, 8.959, 12.456], [6.756, 10.362, 6.424], [8.835, 9.25, 5.156], [9.8, 10.33, 16.502], [2.838, 9.503, 10.35], [10.26, 2.956, 8.797], [2.582, 0.539, 6.589], [6.294, 7.138, 6.647], [9.116, 6.151, 10.662], [7.734, 7.048, 5.966], [8.114, 8.385, 17.412], [8.484, 3.541, 10.505], [7.948, 5.001, 10.908], [8.186, 9.688, 12.008], [0.674, 5.823, 12.45], [1.524, 1.248, 10.504], [10.331, 5.324, 7.578], [4.148, 5.644, 10.258], [0.876, 4.936, 10.056], [8.818, 2.484, 9.332], [5.37, 6.455, 12.544], [3.7, 4.014, 5.899], [5.946, 8.712, 9.121], [9.663, 4.758, 19.286], [2.712, 7.405, 22.158], [6.209, 0.722, 23.686], [0.961, 1.035, 21.86], [6.208, 3.529, 23.624], [6.295, 7.862, 19.938], [9.712, 2.155, 22.153], [6.655, 0.997, 14.745], [9.704, 2.248, 20.04], [2.709, 0.722, 23.681], [4.476, 3.902, 19.118], [7.374, 0.352, 16.638], [6.213, 8.782, 23.632], [6.212, 7.406, 22.162], [5.01, 10.259, 14.756], [11.064, 10.388, 18.723], [4.462, 10.071, 23.257], [2.762, 7.519, 20.069], [0.963, 10.073, 23.256], [4.184, 2.082, 18.15], [4.461, 1.036, 21.866], [9.712, 5.97, 23.683], [6.206, 5.968, 23.686], [7.965, 8.814, 21.681], [2.425, 1.094, 18.475], [0.961, 6.288, 21.864], [0.878, 3.736, 19.584], [5.259, 9.981, 18.018], [2.71, 5.969, 23.679], [4.461, 6.289, 21.863], [2.708, 3.529, 23.618], [7.96, 6.29, 21.87], [6.206, 2.326, 19.856], [4.454, 3.559, 21.668], [0.958, 4.818, 23.248], [2.551, 4.723, 19.147], [0.961, 8.809, 21.678], [2.453, 2.297, 20.083], [1.15, 8.66, 19.608], [4.457, 4.819, 23.25], [6.21, 2.154, 22.157], [8.318, 1.824, 14.097], [4.593, 4.662, 17.325], [7.962, 10.072, 23.262], [10.723, 8.304, 14.895], [2.71, 2.154, 22.15], [6.151, 1.362, 17.97], [2.714, 8.78, 23.627], [9.71, 3.53, 23.622], [0.956, 3.56, 21.665], [1.078, 9.179, 16.423], [4.615, 8.828, 16.129], [9.559, 1.273, 18.251], [6.346, 4.878, 19.351], [7.959, 3.563, 21.671], [7.961, 1.04, 21.872], [9.713, 8.781, 23.635], [2.89, 9.968, 19.521], [4.311, 7.58, 17.793], [7.959, 4.82, 23.255], [7.944, 3.756, 19.598], [4.431, 8.635, 19.439], [9.751, 7.882, 20.007], [9.716, 0.723, 23.683], [8.04, 8.734, 19.494], [2.444, 0.188, 16.584], [8.03, 2.594, 17.924], [5.654, 7.439, 15.365], [10.698, 3.922, 14.17], [4.47, 8.812, 21.676], [6.335, 0.963, 11.352], [9.712, 7.408, 22.163], [7.952, 9.442, 14.767], [2.489, 5.27, 14.197], [2.786, 8.193, 15.528], [8.6, 3.898, 14.105], [7.454, 5.093, 15.286], [8.097, 0.125, 19.132], [1.56, 1.169, 13.269], [1.102, 7.81, 17.793], [5.771, 2.133, 16.088], [5.246, 4.877, 14.404], [6.617, 6.168, 17.251], [9.937, -0.052, 13.45], [3.403, 1.568, 14.863], [2.627, 5.985, 17.1], [1.797, 7.418, 13.822], [11.322, 2.429, 17.956], [7.324, 7.545, 13.417]]}, "run_times": ["melt and quench of 2 cells with the learned potential PET-MAD, 64 runs (161 atoms): 2,335 to 5,266 s each on 4 vCPUs (AMD EPYC, Intel Xeon).", "r²SCAN relaxation, 128 runs (161 atoms): 110 to 1,275 s each on 16 vCPUs (AMD EPYC, Intel Xeon).", "HSE06 single point, 4 runs (161 atoms): 382 to 676 s each on 16 vCPUs (AMD EPYC)."]}